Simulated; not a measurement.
{"formula": "La2In2Ge", "space_group": "Cmcm", "property": "magnetic ground state among collinear orders", "method": {"name": "r²SCAN", "program": "dft", "known_error": "On metals with no moment on V to Ni or in an f shell in our tests, it told rightly whether a magnet has a net moment or is an antiferromagnet in 4 of 7, gave moments to 7 of 18 that have no magnetic order, and made weak magnets' moments several times too large. Its competing phases and elements may have used any of our builds. Put on one zero, their energies agreed within 0.13 meV per atom in nine of ten, but about one magnetic run in fifty ended in another state."}, "notes": ["The moments are spins alone, and a site's is that within a sphere whose radius is about 0.4 of its atom's shortest bond.", "A label such as La2 counts that element's sites, in the structure's order.", "The polarisation is averaged over about 0.1 eV."], "caution": "Some of these results are doubtful; see the notes after them.", "structure": {"cell": {"a": 4.263, "b": 28.353, "c": 4.756}, "sites": [["La", "4c", 0, 0.0773, 0.25], ["La", "4c", 0, 0.7057, 0.25], ["In", "4c", 0, 0.3771, 0.25], ["In", "4c", 0, 0.4753, 0.25], ["Ge", "4c", 0, 0.8176, 0.25]], "relaxed_in": "r²SCAN", "starting_structure": "a calculated one from the Open Quantum Materials Database"}, "values": {"magnetic_order": "ferromagnetic", "kind_of_order_is_decided_in_this_method": true, "net_moment_μB_per_formula_unit": 0.41, "magnetisation_T": 0.033, "site_moments_μB": {"La2": 0.12}, "spin_polarisation_at_fermi_level_percent": 5, "list_of_orders": [{"order": "parallel spins", "energy_meV_per_magnetic_atom": 0}, {"order": "no moments", "energy_meV_per_magnetic_atom": 17.1}]}, "ground_state": {"method": "r²SCAN", "program": "dft", "energy_above_hull_meV_per_atom": 35}, "notes_on_the_results": {"notes": ["By their coarse meshes of k-points, the list's energies can be several meV off.", "DFT often gives a metal weak moments that the real one lacks, so this one's may not be real.", "This is the lowest state found from seven collinear starts. The list's distances and energies, per magnetic atom, are from rougher runs with fewer k-points, on the structure relaxed from parallel spins. With the two compared states relaxed and with the full k-points, the best other state lies 7.6 meV per magnetic atom higher. The atoms that count as magnetic here are half of the La."]}}